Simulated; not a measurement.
{"formula": "Mg3AuN", "space_group": "Pm-3m", "property": "relaxed structure and formation energy", "method": {"name": "r²SCAN", "program": "dft", "known_error": "On compounds other than oxides and halides in our tests, it missed measured formation enthalpies by 0.06 eV per atom and volumes by 1.6% on average. Its competing phases and elements may have used any of our builds. Put on one zero, their energies agreed within 0.13 meV per atom in nine of ten, but about one magnetic run in fifty ended in another state."}, "notes": ["A learned potential took the relaxation's first steps, and DFT finished it. No distortion of lower symmetry was looked for, except any that an order of spins or orbitals brings, so the crystal may be unstable against one.", "The values with spin–orbit coupling rest on a further run, with no atom moved. All the others leave it out.", "The hull is built from a list of measured and predicted phases of these elements, in the same method. Most of those were relaxed by a learned potential and then loosely by DFT, which in a few left the potential's cell as it was.", "In our tests the cohesive energies of 22 transition metals missed by 0.4 eV per atom on average, and a compound carries its elements' errors in proportion.", "The states at the Fermi level are averaged over about 0.1 eV.", "The formation energy is relative to hcp Mg, fcc Au and N₂ molecules.", "Our list of phases has no other structure of this formula, so none was compared."], "values": {"formation_energy_eV_per_atom": -0.658, "energy_above_hull_meV_per_atom": 81, "cohesive_energy_eV_per_atom": 3.33, "band_gap_eV": 0.0, "states_at_fermi_level_per_eV_per_atom": 0.26, "unenhanced_sommerfeld_coefficient_mJ_per_K2_per_mol_of_atoms": 0.6, "density_g_per_cm3": 6.22, "volume_Å3_per_atom": 15.15, "magnetic_order": "none", "formation_energy_with_spin_orbit_eV_per_atom": -0.667, "band_gap_with_spin_orbit_eV": 0.0, "states_at_fermi_level_with_spin_orbit_per_eV_per_atom": 0.24, "dimensions_of_bonding": 3, "is_polar": false, "nearest_neighbours_Å": {"Mg–N": 2.12, "Mg–Au": 2.99}, "neighbours": {"Mg": "2 N at 2.12 Å (180° apart), 8 Mg at 2.99 Å and 4 Au at 2.99 Å", "Au": "12 Mg at 2.99 Å [cuboctahedron]", "N": "6 Mg at 2.12 Å [NMg₆ octahedron]"}, "lowest_mixture_of_other_formulas": [{"formula": "Mg3N2", "space_group": "Ia-3", "share_of_atoms": 0.5, "formation_energy_eV_per_atom": -0.922, "structure_is_from": "the Materials Project"}, {"formula": "Mg5Au3", "space_group": "I4/mcm", "share_of_atoms": 0.4, "formation_energy_eV_per_atom": -0.542, "structure_is_from": "Alexandria"}, {"formula": "MgAu", "space_group": "Pm-3m", "share_of_atoms": 0.1, "formation_energy_eV_per_atom": -0.61, "structure_is_from": "the Materials Project"}], "energy_above_that_mixture_meV_per_atom": 81}, "structure": {"cell": {"a": 4.231}, "sites": [["Mg", "3c", 0, 0.5, 0.5], ["Au", "1a", 0, 0, 0], ["N", "1b", 0.5, 0.5, 0.5]], "relaxed_in": "r²SCAN", "before_relaxation": {"source": "a calculated one from the Open Quantum Materials Database", "space_group": "Pm-3m", "cell": {"a": 4.248}, "sites": [["Mg", "3c", 0, 0.5, 0.5], ["Au", "1a", 0, 0, 0], ["N", "1b", 0.5, 0.5, 0.5]]}}, "notes_on_the_results": {"notes": ["No moments survive from a start with parallel spins."]}, "run_times": {"relaxation_and_ground_state": ["The learned potential PET-MAD, first guess at the structure, which DFT may not use (5 atoms): 17 s on 4 vCPUs (AMD EPYC).", "r²SCAN single point, 4 runs (5 atoms): from 5 s (128 k-points, spin-polarised) to 8 s (1,372 k-points) on 4 vCPUs (AMD EPYC), summing to 23 s.", "r²SCAN relaxation (5 atoms, 500 k-points, 5 steps): 6 s on 4 vCPUs (AMD EPYC).", "r²SCAN single point with band energies (5 atoms, 9×9×9 k-mesh, bands at 118 k-points): 8 s on 4 vCPUs (AMD EPYC).", "r²SCAN single point with density of states (5 atoms, 256 k-points, 2,048-point k-mesh for the density of states): 9 s on 4 vCPUs (AMD EPYC).", "r²SCAN+SOC single point with density of states (5 atoms, 256 k-points, 2,048-point k-mesh for the density of states): 13 s on 16 vCPUs (AMD EPYC).", "Together these used 7.7 vCPU-minutes."]}}